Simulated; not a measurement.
{"formula": "Cu3N", "space_group": "Pm-3m", "property": "surface energy and band edges", "of": {"face": "(1 1 0)", "terminations": ["2 Cu, with CuN at 1.34 Å beneath it as cut", "CuN, with 2 Cu at 1.34 Å beneath it as cut"]}, "method": {"name": "r²SCAN on a slab", "program": "dft", "known_error": "In our r²SCAN tests on ten faces, ionisation energies were 0.8 eV too low on average and up to 1.7 (MgO and ZnO), and seven faces' affinities 0.4 eV off on average and up to 1.2; the surface energy is untested."}, "notes": ["The band edges given are the crystal's own.", "The surface stress is rough: in our test on one face of a metal, it went from 0.8 to 1.9 N/m with the mesh and the thickness.", "The cut breaks 29.6 Cu–Cu (2.68 Å) and 9.9 Cu–N (1.89 Å) bonds per nm², for the two new faces together.", "The Cu–Cu pairs were taken for bonds by their distances alone. Here those atoms are at most weakly bonded to each other, so those pairs are better read as contacts.", "The slab's two sides differ, so its energy and stress are their means, and any pair of numbers is in the order of the terminations.", "The slab is bare and stoichiometric. A learned potential (PET-OMat) chose its cut and starting positions, from which r²SCAN relaxed it, with its middle held. A reconstruction may have been missed."], "caution": "Some of these results are doubtful; see the notes after them.", "values": {"mean_surface_energy_J_per_m2": 1.29, "ionisation_energy_eV": [4.51, 5.6], "electron_affinity_eV": [4.28, 5.37], "work_function_eV": [4.45, 5.54], "mean_tensile_surface_stress_averaged_over_directions_N_per_m": 1.2, "outer_atoms_move_out_from_slab_middle_A": [{"Cu": -0.29}, {"Cu": -0.12, "N": -0.11}]}, "measured": ["Measured on Cu3N (Pm-3m): work function 5.06 eV."], "structure": {"cell": {"a": 3.788}, "sites": [["Cu", "3c", 0, 0.5, 0.5], ["N", "1b", 0.5, 0.5, 0.5]], "relaxed_in": "r²SCAN", "starting_structure": "a measured one from the Crystallography Open Database", "slab": {"atoms": 64, "thickness_A": 21.4, "surface_cell": {"a": 6.56, "b": 6.56, "gamma": 70.5}}}, "ground_state": {"method": "r²SCAN", "program": "dft", "energy_above_hull_meV_per_atom": 242, "magnetic_order": "none"}, "notes_on_the_results": {"notes": ["Relaxing doubles the face's cell.", "The slab has no gap, because its faces have states of their own or charge passes between them. Moments or a larger reconstruction could open a gap and lower the energy.", "A calculation of the band edges in HSE06 failed.", "The remaining notes are on the crystal's structure and ground state.", "Learned potentials relaxed some other structures of this formula and put them higher, and DFT didn't calculate them, so one may still be lower.", "In r²SCAN, a gap as narrow as this crystal's is often half the real one, or less."]}, "run_times": {"this_property": ["The learned potential PET-OMat, first guess at the structure, which DFT may not use (4 atoms): 10 s on 4 vCPUs (AMD EPYC).", "The learned potential PET-OMat, screening and relaxations of candidate slabs, 4 runs (at most 128 atoms): from 80 s (1 face) to 5.8 min (7 faces) on 16 vCPUs (AMD EPYC), summing to 12 min.", "r²SCAN single point, 15 runs: from 20 s (48 atoms, 16 k-points, cell with vacuum) to 5.9 min (80 atoms, 56 k-points, cell with vacuum) on 16 vCPUs, summing to 23 min.", "r²SCAN single point, 6 runs: from 6 s (8 atoms, 320 k-points) to 44 s (8 atoms, 2,025 k-points) on 4 vCPUs (AMD EPYC), summing to 2.2 min.", "r²SCAN relaxation in a fixed cell, 9 runs (cell with vacuum): from 15 s (32 atoms, 18 k-points, 4 steps) to 5.3 min (80 atoms, 25 k-points, 5 steps) on 16 vCPUs, summing to 14 min.", "HSE06 single point with band energies (4 atoms, 256 k-points, bands at 1 k-point): 6 s on 16 vCPUs (AMD EPYC).", "HSE06 single point, 2 runs: 4 s (4 atoms, 256 k-points) and 15 min (32 atoms, 18 k-points, cell with vacuum) on 16 vCPUs (AMD EPYC).", "HSE06 single point (56 atoms, 9 k-points, cell with vacuum): 33 min on 32 vCPUs (AMD EPYC).", "r²SCAN single point with band energies, 2 runs (4 atoms, bands at 1 k-point): 4 s (256 k-points) and 4 s (500 k-points) on 4 vCPUs (AMD EPYC).", "HSE06 single point, unfinished (48 atoms, 16 k-points, cell with vacuum): 5.0 h on 16 vCPUs (AMD EPYC).", "Together these used 115 vCPU-hours.", "These runs were for 4 cuts of its faces together."]}}